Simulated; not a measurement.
{"formula": "NiZn", "space_group": "P4/mmm", "property": "surface energy and work function", "of": {"face": "(0 0 1)", "termination": "half a plane of Zn, with Ni at 1.60 Å beneath it as cut"}, "method": {"name": "r²SCAN on a slab", "program": "dft", "known_error": "In our r²SCAN tests, work functions were 0.2 eV too low on average and up to 0.7 (37 faces of 16 crystals), and five elements' mean surface energies within 21% of measurement; compounds' are untested."}, "notes": ["The slab has no spin, so any moment that Ni would take up at the face is left out.", "The surface stress is rough: in our test on one face of a metal, it went from 0.8 to 1.9 N/m with the mesh and the thickness.", "The cut leaves half of one plane on each side, and a face that ends in a whole plane can have very different values.", "The cut breaks 55.2 Ni–Zn (2.48 Å) and 13.8 Zn–Zn (2.69 Å) bonds per nm², for the two new faces together.", "The slab is bare and stoichiometric. A learned potential (PET-OMat) chose its cut and starting positions, from which r²SCAN relaxed it. A reconstruction may have been missed, and no other thickness was tried."], "caution": "The crystal's structure or ground state is in some doubt; see the notes after the results.", "values": {"surface_energy_J_per_m2": 2.11, "work_function_eV": 4.24, "tensile_surface_stress_averaged_over_directions_N_per_m": 1.7, "outer_atoms_move_out_from_slab_middle_A": {"Zn": -0.26}}, "structure": {"cell": {"a": 2.692, "c": 3.192}, "sites": [["Ni", "1a", 0, 0, 0], ["Zn", "1d", 0.5, 0.5, 0.5]], "relaxed_in": "r²SCAN", "starting_structure": "a measured one from the Crystallography Open Database", "slab": {"atoms": 20, "thickness_A": 16.0, "surface_cell": {"a": 2.69, "b": 5.38, "gamma": 90.0}}}, "ground_state": {"method": "r²SCAN", "program": "dft", "energy_above_hull_meV_per_atom": 0, "magnetic_order": "none"}, "notes_on_the_results": {"notes": ["Another cut of this face gives 2.17 J/m², as the mean of its two sides.", "The remaining notes are on the crystal's structure and ground state.", "Its volume ends 5% smaller than in the measured structure from which it began, which is beyond the usual error."]}, "run_times": {"this_property": ["The learned potential PET-OMat, first guess at the structure, which DFT may not use (2 atoms): 7 s on 4 vCPUs (AMD EPYC).", "The learned potential PET-OMat, screening and relaxations of candidate slabs, 3 runs (at most 112 atoms): from 17 s (1 face) to 73 s (12 faces) on 16 vCPUs (AMD EPYC), summing to 1.9 min.", "r²SCAN relaxation in a fixed cell, 5 runs (cell with vacuum): from 10 s (10 atoms, 196 k-points, 4 steps) to 26 s (24 atoms, 84 k-points, 4 steps) on 16 vCPUs (AMD EPYC), summing to 98 s.", "r²SCAN single point, 4 runs (cell with vacuum): from 18 s (12 atoms, 357 k-points) to 44 s (16 atoms, 273 k-points) on 16 vCPUs (AMD EPYC), summing to 1.9 min.", "r²SCAN single point, 6 runs: from 10 s (2 atoms, 21×21×21 k-mesh) to 37 s (10 atoms, 441 k-points, cell with vacuum) on 4 vCPUs (AMD EPYC), summing to 2.2 min.", "Together these used 96 vCPU-minutes.", "These runs were for 5 cuts of its faces together."]}}